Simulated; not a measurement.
{"formula": "Li3LaP2", "space_group": "P-3m1", "property": "effective masses", "method": {"name": "r²SCAN without spin–orbit coupling or phonons, as the bare bands' conductivity masses, averaged over each edge's carriers at 300 K", "program": "The DFT code and BoltzTraP2 26.3.1", "known_error": "In our tests against HSE06 with spin–orbit coupling, r²SCAN's mean masses were 8% off for the electrons of 12 semiconductors and 13% off for the holes of nine, which were mostly too light."}, "notes": ["A carrier's mass is the harmonic mean over directions.", "The distance to the next band is the least at one k-point, among the states within 0.1 eV of the edge."], "values": {"electron_mass_mₑ": 0.38, "electron_masses_by_direction_mₑ": {"in the ab plane": 0.35, "along c": 0.49}, "electron_density_of_states_mass_mₑ": 1.0, "effective_density_of_conduction_states_at_300_K_per_cm3": 2.5e+19, "conduction_bottom_at": "L", "distance_to_the_next_conduction_band_eV": 1.62, "hole_mass_mₑ": 0.6, "hole_masses_by_direction_mₑ": {"in the ab plane": 1.2, "along c": 0.29}, "hole_density_of_states_mass_mₑ": 2.0, "effective_density_of_valence_states_at_300_K_per_cm3": 7.2e+19, "valence_top_at": "Γ", "distance_to_the_next_valence_band_eV": 0.0}, "structure": {"cell": {"a": 4.238, "c": 6.899}, "sites": [["Li", "1a", 0, 0, 0], ["Li", "2d", "1/3", "2/3", 0.1373], ["La", "1b", 0, 0, 0.5], ["P", "2d", "1/3", "2/3", 0.7624]], "relaxed_in": "r²SCAN", "starting_structure": "a calculated one from the Materials Project"}, "ground_state": {"method": "r²SCAN", "program": "dft", "energy_above_hull_meV_per_atom": 0, "magnetic_order": "none"}, "notes_on_the_results": {"notes": ["The remaining notes are on the crystal's structure and ground state.", "At its size, the gap in r²SCAN is typically 20 to 40% too narrow, by our tests, and can be under half the real one."]}, "run_times": {"this_property": ["r²SCAN single point with band energies, 6 runs (6 atoms, 108 k-points): from 5 s (bands at 69 k-points) to 17 s (bands at 263 k-points) on 4 vCPUs, summing to 59 s.", "BoltzTraP2, band interpolation and Boltzmann transport (6 atoms, 4 bands, 629 irreducible k-points): 56 s on 4 vCPUs (AMD EPYC).", "Together these used 7.7 vCPU-minutes."]}}